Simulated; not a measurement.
{"formula": "K2CrO4", "space_group": "Pnma", "property": "formation and cohesive energy", "units": {"formation energy": "eV per atom", "cohesive energy": "eV per atom"}, "notes": ["The measured volume is a single paper's, mostly at room temperature, and other papers' can differ from it by 1 or 2%.", "These energies are for 0 K, without zero-point motion, and without spin–orbit coupling unless their method names it.", "The starting structure is a measured one from the Crystallography Open Database, with 28 atoms in the primitive cell.", "The ground states with a U are in PBE+U (U = 2.8 eV on Cr).", "A method without structure_from relaxed the crystal itself. Its time sums all of its runs on this crystal, with any search of magnetic orders. A method with structure_from starts from that ground state, whose runs its time leaves out, and so does one with relaxed_again_from, which then relaxes the crystal by its own method. Runs on elements and free atoms, which many crystals share, are mostly left out too. Machines differ, so like runs' times can differ severalfold. K-points are counted before symmetry."], "calculated": {"learned potentials": [{"method": "PET-OMATPES (a learned potential that was trained on r²SCAN), at its own relaxed structure and not DFT's", "program": "UPET 0.3.1; MACE 0.3.16; ASE 3.30", "notes": ["In our tests against r²SCAN, PET-OMATPES's formation energies were typically 0.2 eV too low for each Cr (with a scatter of 0.15)."], "values": {"formation energy": -2.173}, "vCPU_hours": 1.1, "longest_run": "The learned potentials MACE-MPA-0, PET-MAD, PET-OMat and PET-OMATPES, relaxation in each (44 atoms): 2.3 min on 4 vCPUs (AMD EPYC)"}], "the local density approximation": [{"method": "LDA", "program": "our DFT code", "notes": ["Its PAW files were made for PBE, and in tests two programs' LDA formation energies typically differed by 0.01 eV per atom, and by 0.02 in oxides."], "values": {"formation energy": -2.257}, "volume_above_measured_percent": -10.3, "vCPU_hours": 0.29, "longest_run": "Our DFT code, LDA relaxation (28 atoms, 24 k-points, 10 steps): 82 s on 4 vCPUs (Intel Xeon)"}], "GGAs": [{"method": "BLYP", "program": "our DFT code", "caution": "Some of these results are doubtful; see the notes after them.", "values": {"formation energy": -2.18}, "volume_above_measured_percent": 12.3, "vCPU_hours": 0.44, "longest_run": "Our DFT code, BLYP relaxation (28 atoms, 24 k-points, 24 steps): 3.7 min on 4 vCPUs (Intel Xeon)", "notes_on_the_results": {"notes": ["Its relaxation moved far from the starting structure, so its bonding may differ from the real crystal's."]}}, {"method": "PBE", "program": "VASP 6.6.1", "values": {"formation energy": -2.045}, "volume_above_measured_percent": 4.8}, {"method": "PBE", "program": "our DFT code", "values": {"formation energy": -2.042}, "volume_above_measured_percent": 5.5, "vCPU_hours": 0.2, "longest_run": "Our DFT code, PBE relaxation (28 atoms, 24 k-points, 12 steps): 83 s on 4 vCPUs (AMD EPYC)"}, {"method": "PBEsol", "program": "our DFT code", "values": {"formation energy": -2.056}, "volume_above_measured_percent": -2.1, "vCPU_hours": 0.24, "longest_run": "Our DFT code, PBEsol relaxation (28 atoms, 24 k-points, 7 steps): 65 s on 4 vCPUs (Intel Xeon)"}, {"method": "PBEsol", "program": "VASP 6.6.1", "values": {"formation energy": -2.064}, "volume_above_measured_percent": -2.3}, {"method": "revPBE", "program": "our DFT code", "caution": "Some of these results are doubtful; see the notes after them.", "values": {"formation energy": -1.953}, "volume_above_measured_percent": 19.7, "vCPU_hours": 1.3, "longest_run": "Our DFT code, revPBE relaxation (28 atoms, 24 k-points, 32 steps): 4.2 min on 4 vCPUs (AMD EPYC)", "notes_on_the_results": {"notes": ["Its relaxation moved far from the starting structure, so its bonding may differ from the real crystal's."]}}, {"method": "RPBE", "program": "our DFT code", "caution": "Some of these results are doubtful; see the notes after them.", "values": {"formation energy": -1.957}, "volume_above_measured_percent": 17.3, "vCPU_hours": 0.41, "longest_run": "Our DFT code, RPBE relaxation (28 atoms, 24 k-points, 20 steps): 3.3 min on 4 vCPUs (Intel Xeon)", "notes_on_the_results": {"notes": ["Its relaxation moved far from the starting structure, so its bonding may differ from the real crystal's."]}}], "GGAs with dispersion forces": [{"method": "BEEF-vdW", "program": "VASP 6.6.1", "values": {"formation energy": -2.095}, "volume_above_measured_percent": 7.9}, {"method": "optB86b-vdW", "program": "VASP 6.6.1", "values": {"formation energy": -2.187}, "volume_above_measured_percent": -2.4}, {"method": "optB88-vdW", "program": "VASP 6.6.1", "values": {"formation energy": -2.267}, "volume_above_measured_percent": -2.3}, {"method": "PBE+D3", "program": "our DFT code", "values": {"formation energy": -2.084}, "volume_above_measured_percent": -0.3, "vCPU_hours": 0.2, "longest_run": "Our DFT code, PBE+D3 relaxation (28 atoms, 24 k-points, 6 steps): 42 s on 4 vCPUs (AMD EPYC)"}, {"method": "rev-vdW-DF2", "program": "VASP 6.6.1", "values": {"formation energy": -2.168}, "volume_above_measured_percent": -1.6}, {"method": "revPBE+D3", "program": "our DFT code", "values": {"formation energy": -2.022}, "volume_above_measured_percent": 2.7, "vCPU_hours": 0.19, "longest_run": "Our DFT code, revPBE+D3 relaxation (28 atoms, 24 k-points, 6 steps): 54 s on 4 vCPUs (Intel Xeon)"}, {"method": "rVV10", "program": "VASP 6.6.1", "values": {"formation energy": -2.2}, "volume_above_measured_percent": -2.0}, {"method": "vdW-DF-cx", "program": "VASP 6.6.1", "values": {"formation energy": -2.122}, "volume_above_measured_percent": -1.0}, {"method": "vdW-DF2", "program": "VASP 6.6.1", "values": {"formation energy": -2.35}, "volume_above_measured_percent": 3.7}, {"method": "vdW-DF3-opt2", "program": "VASP 6.6.1", "values": {"formation energy": -2.193}, "volume_above_measured_percent": -3.3}, {"method": "BEEF-vdW, with its ensemble's spread", "program": "VASP 6.6.1", "relaxed_again_from": "r²SCAN", "uncertainty_of_the_calculation": {"formation energy": 0.19}, "values": {"formation energy": -2.095}}], "meta-GGAs": [{"method": "LAK", "program": "VASP 6.6.1", "values": {"formation energy": -2.17}, "volume_above_measured_percent": -3.3}, {"method": "MS2", "program": "VASP 6.6.1", "values": {"formation energy": -2.023}, "volume_above_measured_percent": -0.9}, {"method": "revTPSS", "program": "VASP 6.6.1", "notes": ["In our tests this functional took one or more elements, which it isn't run on, to energies that seem too low by over 0.1 eV per atom. A compound could do the same."], "values": {"formation energy": -1.975}, "volume_above_measured_percent": 2.4}, {"method": "r²SCAN", "program": "our DFT code", "values": {"formation energy": -2.149, "cohesive energy": 4.51}, "volume_above_measured_percent": -1.9, "vCPU_hours": 0.4, "longest_run": "Our DFT code, r²SCAN relaxation (28 atoms, 24 k-points, 7 steps): 54 s on 16 vCPUs (AMD EPYC)"}, {"method": "r²SCAN", "program": "VASP 6.6.1", "values": {"formation energy": -2.158, "cohesive energy": 4.5}, "volume_above_measured_percent": -2.1}, {"method": "r²SCAN", "program": "ABINIT 10.8.3", "notes": ["With this program's PAW files, the formation energies of some oxides, nitrides and fluorides lay 0.04 to 0.07 eV per atom from another program's in tests."], "values": {"formation energy": -2.134}, "volume_above_measured_percent": -1.8}, {"method": "r²SCAN+D3", "program": "our DFT code", "values": {"formation energy": -2.178}, "volume_above_measured_percent": -4.2, "vCPU_hours": 0.48, "longest_run": "Our DFT code, r²SCAN+D3 single point (28 atoms, 24 k-points, spin-polarised): 73 s on 4 vCPUs (Intel Xeon)"}, {"method": "r²SCAN+D4", "program": "our DFT code", "values": {"formation energy": -2.169}, "volume_above_measured_percent": -3.3, "vCPU_hours": 0.66, "longest_run": "Our DFT code, r²SCAN+D4 relaxation (28 atoms, 24 k-points, 8 steps): 76 s on 16 vCPUs (AMD EPYC)"}, {"method": "r²SCAN+rVV10", "program": "our DFT code", "values": {"formation energy": -2.182, "cohesive energy": 4.61}, "volume_above_measured_percent": -4.9, "vCPU_hours": 0.57, "H100_GPU_hours": 0.0011, "longest_run": "Our DFT code, r²SCAN+rVV10 relaxation (28 atoms, 24 k-points, 10 steps): 89 s on 16 vCPUs (AMD EPYC)"}, {"method": "SCAN", "program": "VASP 6.6.1", "values": {"formation energy": -2.178}, "volume_above_measured_percent": -3.6}], "functionals with a Hubbard U": [{"method": "PBE+U", "program": "our DFT code", "is_fitted_to_such_measurements": true, "notes": ["The reference energies of O₂, F₂, Cl₂ and each metal with a U, and most values of U, were fitted to measured formation enthalpies, which may have included this crystal's."], "values": {"formation energy": -2.102}, "volume_above_measured_percent": 5.7, "vCPU_hours": 0.33, "longest_run": "Our DFT code, PBE+U relaxation (28 atoms, 24 k-points, 12 steps): 1.9 min on 4 vCPUs (AMD EPYC)"}], "hybrid functionals": [{"method": "B3LYP", "program": "our DFT code", "values": {"formation energy": -2.067}, "volume_above_measured_percent": 5.9, "vCPU_hours": 7.7, "longest_run": "Our DFT code, B3LYP relaxation (28 atoms, 8 k-points, 14 steps): 15 min on 16 vCPUs (AMD EPYC)"}, {"method": "HSE06", "program": "our DFT code", "values": {"formation energy": -1.85}, "volume_above_measured_percent": 2.1, "vCPU_hours": 7.0, "longest_run": "Our DFT code, HSE06 relaxation (28 atoms, 8 k-points, 10 steps): 12 min on 16 vCPUs (Intel Xeon)"}, {"method": "HSE06+D3", "program": "our DFT code", "values": {"formation energy": -1.917}, "volume_above_measured_percent": -4.7, "vCPU_hours": 5.7, "longest_run": "Our DFT code, HSE06+D3 relaxation (28 atoms, 8 k-points, 6 steps): 7.5 min on 16 vCPUs (Intel Xeon)"}, {"method": "HSEsol", "program": "our DFT code", "values": {"formation energy": -1.905}, "volume_above_measured_percent": -3.5, "vCPU_hours": 5.2, "longest_run": "Our DFT code, HSEsol single point (28 atoms, 8 k-points, spin-polarised): 4.6 min on 16 vCPUs (AMD EPYC)"}, {"method": "PBE0", "program": "our DFT code", "values": {"formation energy": -1.858}, "volume_above_measured_percent": 1.9, "vCPU_hours": 7.3, "longest_run": "Our DFT code, PBE0 relaxation (28 atoms, 8 k-points, 10 steps): 12 min on 16 vCPUs (Intel Xeon)"}, {"method": "r²SCAN0", "program": "our DFT code", "values": {"formation energy": -1.888}, "volume_above_measured_percent": -3.1, "vCPU_hours": 7.2, "longest_run": "Our DFT code, r²SCAN0 single point (28 atoms, 8 k-points, spin-polarised): 8.0 min on 16 vCPUs (Intel Xeon)"}, {"method": "r²SCANh", "program": "our DFT code", "values": {"formation energy": -2.051}, "volume_above_measured_percent": -2.4, "vCPU_hours": 6.2, "longest_run": "Our DFT code, r²SCANh relaxation (28 atoms, 8 k-points, 6 steps): 7.3 min on 16 vCPUs (AMD EPYC)"}], "the RPA": [{"method": "RPA", "program": "VASP 6.6.1", "structure_from": "r²SCAN", "uncertainty_of_the_calculation": {"formation energy": 0.03}, "notes": ["The RPA's orbitals, r²SCAN's and not PBEsol's, were chosen here partly because they matched measured energies and volumes slightly better, in tests that may have included this crystal."], "values": {"formation energy": -2.07}}], "quantum Monte Carlo and coupled clusters": [{"method": "diffusion Monte Carlo", "program": "QMCPACK 4.4.0; Quantum ESPRESSO 7.5", "structure_from": "r²SCAN", "uncertainty_of_the_calculation": {"cohesive energy": 0.08}, "notes": ["In our tests, compounds of V, Cr and Fe were bound too weakly, by up to 2.4 eV for each such atom, so the cohesive energy of K₂CrO₄ may be up to 0.34 eV per atom too low, beyond its error."], "values": {"cohesive energy": 4.17}}]}, "without_a_value": [{"methods": ["AM05 in VASP"], "why": "It ran, and gave no value of this that we count. Its report says: Elemental O couldn't be calculated in AM05, so there is no formation energy."}, {"methods": ["r²SCAN-L in VASP"], "why": "Our set-up doesn't run it."}, {"methods": ["OFR2 in VASP"], "why": "Our set-up doesn't run it."}, {"methods": ["AFQMC on cohesion, on r²SCAN in our DFT code"], "why": "Our set-up doesn't run it: Its cell has over 96 electrons to be walked, which is too many for the memory that a run is given here, in the larger basis that a cohesive energy needs."}]}